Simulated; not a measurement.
{"formula": "AgMgGaF6", "space_group": "P-31c", "property": "Seebeck coefficient against doping and temperature", "of": {"carriers": "holes"}, "method": {"name": "Boltzmann equation at a constant relaxation time, on r²SCAN's bands with spin–orbit coupling", "program": "The DFT code and BoltzTraP2 26.3.1", "known_error": "In our only tests with gaps over 1 eV in r²SCAN, on three oxides and TiCoSb, whose gaps reach 2.2 eV, it fell short of all 14 measured coefficients, typically by a third. Our checks add no k-points between the lines that a note describes, so a value can occasionally be off by several times what they show, above all where many bands cross near an edge, as in a supercell."}, "notes": ["Each mass is that of one parabolic band with as many holes and the same conductivity or Seebeck coefficient.", "The values without an axis are for grains of all orientations side by side.", "While one sign of carrier conducts, the coefficient depends on how the relaxation time changes with energy, and not on its length. The second set of values has scattering in proportion to the density of states, which in doped crystals missed measurements by more, nearly always falling short, and sometimes had the wrong sign.", "The highest power factor is sought among the dopings of 10¹⁷ to 10²¹ per cm³ that give the coefficient the carriers' own sign, and leave the Fermi level within 0.5 eV of the gap.", "Doping only moves the Fermi level in the static crystal's bands, which is crude at 10²¹ per cm³. Phonon drag and polarons are left out, and whether the crystal can be so doped or so heated isn't calculated.", "The remaining notes are on the crystal's structure and ground state.", "r²SCAN puts Cu's and Ag's filled d levels too high, so such a compound's gap is typically 1 to 2 eV too narrow, and can close."], "caution": "Some of these results are doubtful; see the notes after them.", "values": {"net_doping_per_cm3": [1e+18, 1e+19, 1e+20, 1e+21], "seebeck_coefficient_microvolt_per_K": {"300 K": [818, 620, 422, 222], "600 K": [859, 660, 462, 262], "900 K": [875, 677, 478, 278]}, "seebeck_coefficient_with_scattering_by_density_of_states_microvolt_per_K": {"300 K": [781, 582, 385, 192], "600 K": [844, 646, 448, 249], "900 K": [868, 670, 471, 272]}, "seebeck_coefficient_by_axis_microvolt_per_K": {"a": {"300 K": [814, 615, 417, 218], "600 K": [855, 657, 458, 258], "900 K": [873, 674, 476, 276]}, "c": {"300 K": [null, null, null, null], "600 K": [null, null, null, null], "900 K": [null, null, null, null]}}, "conductivity_over_relaxation_time_1e18_per_ohm_m_s": {"300 K": [0.0037, 0.037, 0.36, null], "600 K": [null, null, null, null], "900 K": [null, null, null, null]}, "conductivity_over_relaxation_time_by_axis_1e18_per_ohm_m_s": {"a": {"300 K": [0.003, 0.03, 0.29, 2.7], "600 K": [0.0016, 0.016, 0.16, 1.5], "900 K": [0.0011, 0.011, 0.11, 1.0]}, "c": {"300 K": [null, null, null, null], "600 K": [null, null, null, null], "900 K": [null, null, null, null]}}, "fermi_level_below_the_valence_band_top_eV": {"300 K": [-0.19, -0.13, -0.07, -0.01], "600 K": [-0.44, -0.32, -0.2, -0.08], "900 K": [-0.7, -0.52, -0.34, -0.16]}, "conductivity_mass_in_electron_masses": {"300 K": [7.7, 7.7, 7.7, null], "600 K": [null, null, null, null], "900 K": [null, null, null, null]}, "seebeck_mass_in_electron_masses": {"300 K": [12, 12, 12, 12], "600 K": [8.5, 8.5, 8.4, 8.1], "900 K": [6.4, 6.4, 6.4, 6.1]}, "highest_power_factor_over_relaxation_time_1e10_W_per_m_K2_s": {"300 K": null, "600 K": null, "900 K": null}, "doping_at_that_power_factor_per_cm3": {"300 K": null, "600 K": null, "900 K": null}, "seebeck_coefficient_at_that_power_factor_microvolt_per_K": {"300 K": null, "600 K": null, "900 K": null}, "gap_of_these_bands_eV": 2.89}, "structure": {"cell": {"a": 5.202, "c": 10.284}, "sites": [["Ag", "2b", 0, 0, 0], ["Mg", "2c", "1/3", "2/3", 0.25], ["Ga", "2d", "2/3", "1/3", 0.25], ["F", "12i", 0.0132, 0.3806, 0.6482]], "relaxed_in": "r²SCAN", "starting_structure": "a calculated one from the Alexandria database"}, "ground_state": {"method": "r²SCAN", "program": "dft", "energy_above_hull_meV_per_atom": 28, "magnetic_order": "none"}, "notes_on_the_results": {"notes": ["The holes are so heavy that they may hop rather than move in bands, which the calculation assumes.", "The bands have a gap of 2.89 eV, against a gap of 2.98 eV without spin–orbit coupling.", "Within 0.3 eV of their top, the valence bands have maxima at Γ (one valley), at a point near k = (0.33, 0.33, 0.31) (2 valleys, 0.01 eV lower), at Γ (one valley, 0.02 eV lower), at A (one valley, 0.12 eV lower) and further off at other points. Here k is in the reciprocal axes of the conventional cell. Valleys with a barrier of under 15 meV between them count as one. Where two bands cross, the interpolation can make the crossing look like a valley.", "The sums count the calculated bands' states within 1.2 eV of the band edges, with BoltzTraP2's limit on the Fermi function's argument (fd._FD_XMAX) set to 60. For the second set, our script finds the mean squared velocity at each energy in bins of 0.005 meV, on up to eight randomly shifted k-meshes.", "BoltzTraP2 interpolated the bands from 150 k-points that symmetry leaves distinct, and misses further points near the edges by about 1 meV. The crystal's lattice planes lie up to 10.3 Å apart, so each k-point near a band edge was put on a line of 16 across the zone, at right angles to those planes. As a check, the sums were repeated with lines of half as many, and with a Fourier series that is smoother from one line to the next, each time with other random shifts. That changes the given tables of Seebeck coefficients and conductivities by 5% or less, with a coefficient's size taken as at least 86 μV/K and at most 500. Any that it changes by over 5%, or doesn't give, is null, as is an axis's coefficient wherever its conductivity is. So is any mass or power factor that rests on one, or itself changes by over 10%, or whose best doping isn't settled."]}, "run_times": {"this_property": ["r²SCAN+SOC single point with band energies, 2 runs (18 atoms, 48 k-points): 16 s (bands at 28 k-points) and 17 s (bands at 40 k-points) on 16 vCPUs (AMD EPYC).", "r²SCAN+SOC single point with band energies (18 atoms, 48 k-points, bands at 112 k-points): 67 s on 16 vCPUs (Intel Xeon).", "BoltzTraP2, band interpolation and Boltzmann transport, 3 runs (18 atoms, 12 bands): from 30 s (78 irreducible k-points) to 41 s (150 irreducible k-points) on 4 vCPUs (AMD EPYC), summing to 1.8 min.", "BoltzTraP2, band interpolation and search for valleys (18 atoms, 12 bands, 44 irreducible k-points): 4 s on 4 vCPUs (Intel Xeon).", "Together these used 34 vCPU-minutes."]}}